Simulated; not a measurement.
{"step": "Si3H8* + Br* → SiH3SiH2SiH2* + HBr*", "face": "TaSi₂(10-12)", "about": "Part of a network of reactions for the thermal atomic layer deposition of TaSi2 on itself. The slab was cut from the crystal at rev-vdW-DF2's lattice (a = 4.800, c = 6.586 Å), and is 7.6 Å thick, with its lowest 52% of atoms held and Si outermost. In rev-vdW-DF2 it had the lowest surface energy of 24 endings of 6 low-index faces that aren't polar, each in its smallest cell, at chemical potentials midway between those of the film's equilibria with its two neighbouring solids. In rev-vdW-DF2's tests of this slab with Cl, CO and an adatom, a finer k-mesh than the energies' moved an energy of adsorption by up to 0.009 eV (0.6%), a wider cell (where the site was the same) by 0.01 eV (0.7%), and more held layers by 0.06 eV (3.8%), where the percentages are of those energies' mean size.", "method": "Plane-wave PAW DFT in our DFT code. rev-vdW-DF2 made the structures and vibrations, from starts that learned potentials proposed, and r²SCAN+rVV10, optB88-vdW and RPBE are single points on those structures. optB88-vdW is close kin to rev-vdW-DF2, so their agreement shows little, and RPBE has no dispersion, so it binds large fragments too weakly. A star marks what is adsorbed. Each fragment is alone in its cell on a clean face, where a film that grows is crowded and rough. Energies are electronic, with no zero-point energy unless they say so. The slab is Ta27Si60, with its lowest 45 atoms held, in a cell of 1.53 nm² by 25 Å, with a dipole correction. Its k-mesh is 2×2 shifted for structures and 3×3 shifted for energies, which are extrapolated from a Gaussian smearing of 0.2 eV. Each energy had a search for lower electronic states. rev-vdW-DF2's also tested for a magnet, and the other methods have spin only where it found one. Wavenumbers are with the slab held still, so by the reduced mass the stretch of a bond to one of its atoms is too low, by up to about half where that atom is much the lighter. Reactants and products are each at their lowest found, and apart, from runs that aren't among those timed here. For a metal complex that any cycle doses, a whole silane, H2, O2, O3 and N2O, that is only among the forms in which it lands from the gas. Atoms count as bonded within 1.22 times the sum of their covalent radii plus 0.1 Å, and hollows of different stacking aren't told apart.", "search": "The learned potential PET-MAD began 18 scans and 40 guesses with the bonds half made, and refined the lowest, which it also tried at 24 other places. Another learned potential climbed from 32 copies of the lowest tops. A second search began from a low pose of Si3H8* that DFT had relaxed. DFT tried 3 of the lowest paths, and a lower one may exist. Moves between sites and conformers are taken to be faster than the step. One calculator jumped between all these structures, which is the likely cause of any warning on its trajectory's energy.", "known_errors": ["Against 15 barriers of small molecules on Ru, Rh, Ir and NiAl, derived from measurements (three are those of functionals that match molecular beams, one of them RPBE), the mean absolute error was 0.41 eV (46% of the mean size) in rev-vdW-DF2, 0.50 (55%) in r²SCAN+rVV10, 0.35 (39%) in optB88-vdW and 0.16 (18%) in RPBE. On average rev-vdW-DF2 put the 7 from the gas 0.56 eV (77%) too low, the 5 splittings on the surface 0.29 eV (31%) too low and the 3 recombinations 0.28 eV (22%) too high. In rev-vdW-DF2, 29 differences between them of over 0.2 eV (0.87 on average) were 58% off, and 86% had the right sign. So rev-vdW-DF2 missed our pass mark (0.2 eV and 25%, with differences under 50% off and 85% right in sign). RPBE met it. Trends between faces are barely tested. No measured case had a halogen, a precursor or a large ligand, or was on Mo or a silicide.", "A random 162 steps were searched again on PET-MAD alone, about three times as hard and from another seed. In rev-vdW-DF2 its top was over 0.1 eV lower (about 14% of a typical barrier) in 24, and that much higher in 11. Only 10 of the lower ones were converged saddles that lead to the products, and those were at most 0.5 eV lower.", "As a test of the program alone, VASP made r²SCAN+rVV10 single points on the same structures for 1099 steps of smaller fragments without spin. Its barriers differed from our DFT code's by a mean 0.004 eV (0.6% of their mean size), and by at most 0.03."], "outcome": "The top is a saddle that was converged on DFT's forces, with a negative curvature along its mode. DFT relaxations from its two sides gave the structures before and after it. Those could stop at 0.05 eV/Å, so either may be a shelf and no true minimum.", "top_above_the_reactants_eV": {"rev-vdW-DF2": 1.53, "r²SCAN+rVV10": 1.75, "optB88-vdW": 1.51, "RPBE": 1.48, "range": "0.27 eV, 17% of their mean size (0.24 eV without RPBE)"}, "reaction_energy_eV": {"rev-vdW-DF2": 0.55, "r²SCAN+rVV10": 0.62, "optB88-vdW": 0.65, "RPBE": 0.57, "range": "0.10 eV, 17% of their mean size (0.10 eV without RPBE)", "signs": "agree"}, "rates": {"about": "By transition-state theory, at kT/h over the highest in free energy of the top and the two sides, with no tunnelling, diffusion or count of equivalent paths. Where two fragments meet, a constant is per site, and is to be multiplied by both coverages. The adsorbate's atoms vibrate harmonically on a rigid slab, with imaginary modes and those under 50 cm⁻¹ raised to that, which understates the entropy of what is loosely bound.", "°C": [200, 300, 400], "forward": {"rev-vdW-DF2_zero_point_change_to_the_top_eV": -0.12, "rev-vdW-DF2_prefactor_over_the_top_at_300_°C_per_s": "7.5e+13", "log10_rate_constant_per_s": {"rev-vdW-DF2": [-1.2, 1.5, 3.4], "r²SCAN+rVV10": [-3.6, -0.4, 1.8], "optB88-vdW": [-1.0, 1.7, 3.6], "RPBE": [-0.7, 1.9, 3.8], "range": [2.9, 2.3, 2.0], "range_without_RPBE": [2.6, 2.1, 1.8]}}, "backward": {"rev-vdW-DF2_zero_point_change_to_the_top_eV": -0.05, "rev-vdW-DF2_prefactor_over_the_top_at_300_°C_per_s": "1.4e+14", "log10_rate_constant_per_s": {"rev-vdW-DF2": [4.2, 6.0, 7.3], "r²SCAN+rVV10": [2.5, 4.6, 6.1], "optB88-vdW": [5.5, 7.1, 8.2], "RPBE": [4.8, 6.6, 7.8], "range": [3.0, 2.5, 2.1], "range_without_RPBE": [3.0, 2.5, 2.1]}}}, "in_rev-vdW-DF2": {"apart": {"Si3H8*": "Si to 1 Si and 2 Ta; H to 1 Ta (×2)", "Br*": "Br to 1 Si and 1 Ta", "HBr*": "no bond to the slab", "SiH3SiH2SiH2*": "Si to 1 Si and 1 Ta; H to 1 Ta (×3); Si to 1 Si and 2 Ta"}, "along_the_path": {"before": {"eV_against_the_top_on_the_structures_mesh": -1.32, "parting_Si1–H2_Å": 1.69, "forming_H2–Br12_Å": 3.9, "bonded": "Si to 1 Si and 2 Ta; H to 1 Ta (×2); Br to 1 Si and 1 Ta"}, "top": {"eV_against_the_top_on_the_structures_mesh": 0.0, "parting_Si1–H2_Å": 2.03, "forming_H2–Br12_Å": 1.77, "bonded": "Si to 1 Si and 2 Ta; H to 1 Ta (×2)"}, "after": {"eV_against_the_top_on_the_structures_mesh": -0.33, "parting_Si1–H2_Å": 3.31, "forming_H2–Br12_Å": 1.48, "bonded": "Si to 1 Si and 2 Ta; H to 1 Ta"}}, "at_the_top": {"bonds_to_the_slab_Å": {"Si1–Ta(s)": [2.67, 2.83], "Si1–Si(s)": [2.77], "H2–Ta(s)": [2.23], "H3–Ta(s)": [1.93]}, "own_bonds_Å": {"Si1–H3": 1.65, "Si1–H4": 1.51, "Si1–Si5": 2.37, "Si5–H6": 1.5, "Si5–H7": 1.5, "Si5–Si8": 2.36, "Si8–H9": 1.5, "Si8–H10": 1.49, "Si8–H11": 1.5, "H2–Br12": 1.77}, "bader_charge_e": -0.71, "bader_charges_e": {"Si1": 0.9, "Si5": 1.32, "Si8": 1.97, "Br12": -0.39}, "work_function_eV": {"clean": 4.94, "with_it": 5.14}, "d_band_centre_of_the_bonded_atoms_when_clean_eV": 0.62, "largest_move_of_a_slab_atom_Å": 0.16, "wavenumbers_cm-1": "785i 20 41 42 51 69 93 103 123 150 187 233 355 379 420 445 484 493 524 609 629 657 672 764 839 887 906 911 1262 1426 1993 2114 2123 2127 2146 2164", "structure_Å": "Si1 0.00 0.00 1.26; H2 0.57 -1.95 1.33; H3 -0.46 1.51 0.79; H4 -1.37 -0.44 1.73; Si5 1.20 0.71 3.18; H6 0.34 0.43 4.38; H7 1.39 2.19 3.08; Si8 3.28 -0.39 3.41; H9 4.33 0.60 3.81; H10 3.18 -1.46 4.44; H11 3.69 -1.01 2.11; Br12 0.15 -3.04 2.66; Ta(s) -0.22 1.51 -1.13; Ta(s) 1.13 -1.35 -0.75; Si(s) 2.22 1.04 -0.02"}}, "run_times": ["a search for a fragment's poses with the learned potential PET-MAD (98 atoms): 548 s on 16 vCPUs (AMD EPYC).", "a search for a step's saddles with the learned potential PET-MAD, 2 runs (99 atoms): 2,009 to 3,394 s each on 16 vCPUs (AMD EPYC).", "rev-vdW-DF2 search for a saddle and its ends in our DFT code, with the learned potential PET-MAD choosing the steps, 3 runs (99 atoms): 532 to 1,822 s each on 16 vCPUs (AMD EPYC).", "rev-vdW-DF2 relaxation of a slab in our DFT code (87 atoms): 36 s on 16 vCPUs (AMD EPYC).", "rev-vdW-DF2 single point on a slab in our DFT code, with a search for lower electronic states, 3 runs (87 to 99 atoms): 24 to 962 s each on 16 vCPUs (AMD EPYC, Intel Xeon).", "r²SCAN+rVV10 single point on a slab in our DFT code, with a search for lower electronic states, 2 runs (87 to 99 atoms): 135 to 173 s each on 16 vCPUs (AMD EPYC).", "optB88-vdW single point on a slab in our DFT code, with a search for lower electronic states, 2 runs (87 to 99 atoms): 43 to 88 s each on 16 vCPUs (AMD EPYC, Intel Xeon).", "RPBE single point on a slab in our DFT code, with a search for lower electronic states, 2 runs (87 to 99 atoms): 48 s each on 16 vCPUs (AMD EPYC).", "searches for saddles and their ends with a learned potential, and not DFT (99 atoms): 46 s on one shared H100.", "rev-vdW-DF2 force constants of an adsorbate by finite differences in our DFT code, 2 runs (99 atoms): 1,907 to 2,660 s each on 16 vCPUs (Intel Xeon)."]}